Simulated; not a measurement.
{"formula": "Tl4PbPu3O12", "space_group": "Im-3m", "property": "altermagnetism and spin splitting", "method": {"name": "r²SCAN+U (U = 1 eV on Pu)", "program": "dft", "known_error": "Its classing of a given order agreed with a second analysis for all 137 antiferromagnets in our tests, so it is as sure as the calculated order and structure."}, "notes": ["These values belong to the calculated collinear order, which may well not be the real one, and another order would have others.", "The values leave out spin–orbit coupling.", "The remaining notes are on the crystal's structure and ground state.", "The moments on plutonium are the spins alone, without the orbital moment, which opposes the spin and is usually as large or larger. The real moments on plutonium, and their order, may be quite different, or they may vanish.", "With spin–orbit coupling a gap in r²SCAN+U is usually too narrow, so it needn't be nearer the real one than the gap without.", "r²SCAN+U can choose the wrong magnetic order, or give one to a crystal that really has none."], "caution": "The crystal's structure or ground state is in some doubt; see the notes after the results.", "structure": {"cell": {"a": 8.713}, "sites": [["Tl", "8c", 0.25, 0.25, 0.25], ["Pb", "2a", 0, 0, 0], ["Pu", "6b", 0, 0.5, 0.5], ["O", "12d", 0.25, 0, 0.5], ["O", "12e", 0.2816, 0, 0]], "relaxed_in": "r²SCAN+U (U = 1 eV on Pu)", "starting_structure": "a calculated one from the Alexandria database"}, "values": {"is_altermagnet": false, "largest_spin_moment_within_a_sphere_μB": 1.97}, "ground_state": {"method": "r²SCAN+U", "program": "dft", "energy_above_hull_meV_per_atom": 178, "magnetic_order": "antiferromagnetic"}, "notes_on_the_results": {"notes": ["In the calculated order, spins are opposed in 1/3 of the Pu–Pu pairs at 4.36 Å and in half at 6.16 Å. The real crystal's pattern can be another.", "It isn't an altermagnet, since a translation takes one spin's atoms to the other's, which makes the two spins' bands the same at every k-point. None of the orders that were searched is one.", "The remaining notes are on the crystal's structure and ground state.", "An order of the f orbitals shifts atoms by up to 0.09 Å, which is averaged out in the structure that is given.", "The ground state's band edges weren't searched for again with spin–orbit coupling, so its gap with that may be too wide."]}}